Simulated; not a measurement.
{"formula": "SrSnO3", "space_group": "Imma", "property": "thermal expansion", "method": {"name": "harmonic phonons by finite displacements in r²SCAN", "program": "Our DFT code for the forces and phonopy 4.13 for the interpolation, with our own scripts for the force constants and sums", "known_error": "In our tests of r²SCAN, 11 of 136 crystals with a measured structure had an imaginary mode, and in 7 crystals whose lowest mode was at 20i to 73i cm⁻¹, VASP's lay within 9 cm⁻¹ of it."}, "notes": ["Wavevectors q are in the reciprocal axes of the conventional cell. After ≡ comes the shortest equivalent one.", "The values leave out spin–orbit coupling.", "The remaining notes are on the crystal's structure and ground state.", "The gap in r²SCAN is typically 20 to 30% too narrow, by our tests."], "caution": "Some of these results are doubtful; see the notes after them.", "structure": {"cell": {"a": 5.717, "b": 8.051, "c": 5.763}, "sites": [["Sr", "4e", 0, 0.25, 0.4927], ["Sn", "4a", 0, 0, 0], ["O", "4e", 0, 0.25, 0.9268], ["O", "8g", 0.25, 0.0402, 0.25]], "relaxed_in": "r²SCAN", "starting_structure": "a calculated one from the Materials Project"}, "values": {"mean_linear_expansion_at_300_K_1e-6_per_K": null}, "ground_state": {"method": "r²SCAN", "program": "our DFT code", "energy_above_hull_meV_per_atom": 0, "magnetic_order": "none"}, "notes_on_the_results": {"notes": ["No expansion was calculated, since the quasi-harmonic approximation needs every phonon to be real.", "There are imaginary modes at 1 of the 5 wavevectors that were calculated. The lowest calculated mode is 68i cm⁻¹ at the zone-boundary point q = (0, 0, 1) ≡ (0, 1, 0). It has 59% of its kinetic energy on O and 41% on Sr. O moves furthest. So the crystal would distort at 0 K, unless zero-point motion prevents it. Heat can make such a structure stable, which harmonic phonons can't show."]}, "run_times": {"this_property": ["Our DFT code, r²SCAN single point, 13 runs (10 atoms, 128 k-points): 11 to 18 s each on 4 vCPUs (AMD EPYC), summing to 3.7 min.", "Our DFT code, r²SCAN single point, 33 runs (20 atoms, 64 k-points): 10 to 17 s each on 16 vCPUs (AMD EPYC), summing to 6.7 min.", "Our DFT code, r²SCAN DFPT permittivity and Born charges with their ground state (10 atoms, 5×5×5 k-mesh, further k-points of its own for the field's response): 14 s on 16 vCPUs (AMD EPYC).", "phonopy, phonon spectrum and thermal properties from given force constants (10 atoms): 4 s on 4 vCPUs (Intel Xeon).", "phonopy, phonon density of states from given force constants (10 atoms): 2 s on 4 vCPUs (Intel Xeon).", "Together these used 2.1 vCPU-hours."]}}